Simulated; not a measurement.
{"material": "amorphous Sc₂O₃ on InSb", "family": "amorphous insulators on silicon, germanium and other cubic channels", "design": {"channel": "InSb", "host": "Sc", "guest": null, "share": 0.2, "nitrogen": 0}, "what": "one periodic stack of amorphous Sc₂O₃ and InSb(001), with two interfaces", "formula": "In48Sc74O123Sb40", "method": "A stack is periodic, with two abrupt interfaces on InSb(001), and has no native oxide, interlayer, hydrogen or fixed charge. Both of the channel's faces end in In. The insulator has just enough extra anions to take the electrons of the faces' cut bonds. The insulator was melted and quenched between the faces by the learned potential PET-MAD, with every mass set to 25 u, under restraints that keep the channel whole, its back bonds free of anions, the anions apart and the film unpolarised. Then r²SCAN relaxed it for up to about eight steps at one k-point, with the channel's inner planes held, and lined up the two sides by the potentials at their atoms. The insulator's edges are medians over 6 cells of the glass alone, which PET-MAD quenched and r²SCAN relaxed. They are from PBE0 with 1/ε∞ of exact exchange, in one snapshot of PET-MAD's zero-point and 300 K vibrations. The channel's edges are HSE06's at r²SCAN's lattice, with the valence edge raised as spin–orbit coupling raises r²SCAN's. The code is our DFT code, but for the channel's lattice and spin–orbit shift and the glass's ε∞, which are VASP's.", "check_against_measurements": {"summary": "This method failed its check, against internal photoemission from one group on 12 channels and photoemission from seven groups on silicon. Between channels, a change in the insulator's conduction edge over the channel's valence edge was 0.68 eV off (root mean square), where 0.5 was allowed and predicting no change gives 0.70. A change of insulator was 0.69 eV off for electrons, against 0.64, and 0.87 for holes, against 0.92. Without silica, both were about twice as far off as predicting no change. Against internal photoemission, the conduction edges of insulators other than silica lay 0.5 eV too low on silicon, on average, and 0.5 eV too high on germanium. Barriers for holes were 0.7 eV too high on average, and Al₂O₃'s and HfO₂'s on silicon 0.9 to 2.3 eV too high. Nine of the alloy channels weren't compared, SiGe among them. The channel's gap, which the barrier for electrons subtracts, is unchecked, as are the density, the permittivity and the bonds.", "properties": {}}, "caveats": ["The potential feels no long-range field, and it sets where the ions near the interface end up, and so the interface's dipole. Melting eight pairs again in r²SCAN moved their mean barriers by up to 0.7 eV, and the standard errors leave that out.", "A stack has a gap if r²SCAN gives it over 0.3 eV at its one k-point. The others are averaged in, and the mean is unsound if they are the majority.", "By our own rule, a cell is partly crystallised if its cations' strongest Bragg peak is over half a perfect crystal's. Glassy ones have 0.15 to 0.4 of it, and some lie between.", "The hybrid's gaps of these glasses can miss those of real films by about 2 eV either way. Silica's is 9.9 eV against a measured 8.9 (Afanas'ev and Stesmans, 2000)."], "caution": "Some of these results are doubtful; see the notes after them.", "this_stack": {"electron_barrier_ev": 3.113, "hole_barrier_ev": 2.647, "r2scan_gap_at_one_k_point_ev": 1.097}, "mean_of_all_stacks": {"electron_barrier_ev": 3.278, "hole_barrier_ev": 2.483, "percent_with_a_gap": 90.0}, "partly_crystallised": false, "strongest_bragg_peak_of_the_cations": 0.166, "mean_atom_of_the_channel_faces": {"bonds_to_insulator_anions": 2.188, "bonds_to_insulator_cations": 0.375, "bonds_along_the_face": 0.0, "share_with_under_four_bonds": 0.062}, "largest_force_left_ev_angstrom": 0.052, "quench_ps": 14.1, "structure_from_learned_potential": {"lattice_angstrom": [[13.113, 0.0, 0.0], [0.0, 13.113, 0.0], [0.0, 0.0, 35.261]], "sites_fractional": [["In", 0.0186, 0.0377, 0.4703], ["In", 0.2434, 0.2173, 0.4643], ["In", 0.0032, 0.4894, 0.4701], ["In", 0.2829, 0.7979, 0.4717], ["In", 0.5553, 0.9902, 0.491], ["In", 0.7157, 0.2444, 0.4612], ["In", 0.5422, 0.5356, 0.4611], ["In", 0.7563, 0.7517, 0.4378], ["Sb", 0.1329, 0.3718, 0.4235], ["Sb", 0.3939, 0.1075, 0.4249], ["Sb", 0.1319, 0.8923, 0.4232], ["Sb", 0.375, 0.637, 0.4256], ["Sb", 0.6172, 0.3796, 0.4127], ["Sb", 0.8759, 0.1367, 0.4223], ["Sb", 0.6122, 0.8974, 0.4179], ["Sb", 0.9014, 0.6154, 0.4138], ["In", 0.0035, 0.2546, 0.3732], ["In", 0.2591, 0.0097, 0.3733], ["In", 0.0145, 0.7614, 0.3722], ["In", 0.2546, 0.5066, 0.375], ["In", 0.4888, 0.241, 0.3723], ["In", 0.7552, 0.008, 0.373], ["In", 0.4963, 0.7521, 0.3734], ["In", 0.7559, 0.502, 0.371], ["Sb", 0.125, 0.125, 0.3254], ["Sb", 0.375, 0.375, 0.3254], ["Sb", 0.125, 0.625, 0.3254], ["Sb", 0.375, 0.875, 0.3254], ["Sb", 0.625, 0.125, 0.3254], ["Sb", 0.875, 0.375, 0.3254], ["Sb", 0.625, 0.625, 0.3254], ["Sb", 0.875, 0.875, 0.3254], ["In", 0.0, 0.0, 0.2789], ["In", 0.25, 0.25, 0.2789], ["In", 0.0, 0.5, 0.2789], ["In", 0.25, 0.75, 0.2789], ["In", 0.5, 0.0, 0.2789], ["In", 0.75, 0.25, 0.2789], ["In", 0.5, 0.5, 0.2789], ["In", 0.75, 0.75, 0.2789], ["Sb", 0.125, 0.375, 0.2324], ["Sb", 0.375, 0.125, 0.2324], ["Sb", 0.125, 0.875, 0.2324], ["Sb", 0.375, 0.625, 0.2324], ["Sb", 0.625, 0.375, 0.2324], ["Sb", 0.875, 0.125, 0.2324], ["Sb", 0.625, 0.875, 0.2324], ["Sb", 0.875, 0.625, 0.2324], ["In", 0.0, 0.25, 0.1859], ["In", 0.25, 0.0, 0.1859], ["In", 0.0, 0.75, 0.1859], ["In", 0.25, 0.5, 0.1859], ["In", 0.5, 0.25, 0.1859], ["In", 0.75, 0.0, 0.1859], ["In", 0.5, 0.75, 0.1859], ["In", 0.75, 0.5, 0.1859], ["Sb", 0.125, 0.125, 0.1395], ["Sb", 0.375, 0.375, 0.1395], ["Sb", 0.125, 0.625, 0.1395], ["Sb", 0.375, 0.875, 0.1395], ["Sb", 0.625, 0.125, 0.1395], ["Sb", 0.875, 0.375, 0.1395], ["Sb", 0.625, 0.625, 0.1395], ["Sb", 0.875, 0.875, 0.1395], ["In", 0.0127, 0.9912, 0.092], ["In", 0.2554, 0.2388, 0.0911], ["In", 0.9985, 0.5035, 0.0912], ["In", 0.2483, 0.75, 0.0911], ["In", 0.5088, 0.9937, 0.0905], ["In", 0.7485, 0.2507, 0.0926], ["In", 0.5072, 0.4966, 0.0917], ["In", 0.7523, 0.7489, 0.0902], ["Sb", 0.1164, 0.361, 0.0462], ["Sb", 0.3901, 0.1214, 0.0413], ["Sb", 0.134, 0.8744, 0.0411], ["Sb", 0.3824, 0.6257, 0.0467], ["Sb", 0.6402, 0.3832, 0.0429], ["Sb", 0.8736, 0.1142, 0.0492], ["Sb", 0.6229, 0.8634, 0.0397], ["Sb", 0.8992, 0.6469, 0.0411], ["In", 0.9518, 0.2696, 0.0037], ["In", 0.2948, 0.9701, 0.9959], ["In", 0.0105, 0.7757, 0.981], ["In", 0.2848, 0.4592, 0.0132], ["In", 0.5058, 0.2652, 0.9973], ["In", 0.7846, 0.9641, 0.0013], ["In", 0.4916, 0.7391, 0.9887], ["In", 0.7436, 0.5478, 0.0025], ["Sc", 0.6264, 0.0835, 0.9319], ["O", 0.5154, 0.2928, 0.7389], ["O", 0.8547, 0.1934, 0.5592], ["O", 0.0041, 0.068, 0.915], ["O", 0.9106, 0.3018, 0.6422], ["Sc", 0.2707, 0.3847, 0.7671], ["O", 0.4917, 0.8655, 0.6653], ["Sc", 0.7145, 0.0385, 0.7528], ["O", 0.9756, 0.798, 0.8172], ["Sc", 0.2419, 0.3893, 0.5536], ["O", 0.1026, 0.364, 0.6545], ["O", 0.1417, 0.1401, 0.7507], ["Sc", 0.491, 0.2128, 0.788], ["Sc", 0.0214, 0.6757, 0.791], ["O", 0.3376, 0.2744, 0.7992], ["O", 0.864, 0.33, 0.9644], ["Sc", 0.7764, 0.7306, 0.7557], ["O", 0.2897, 0.525, 0.5229], ["Sc", 0.1761, 0.5503, 0.8437], ["Sc", 0.4022, 0.978, 0.7736], ["Sc", 0.8906, 0.9802, 0.9229], ["Sc", 0.5416, 0.8442, 0.7244], ["Sc", 0.3564, 0.9806, 0.5464], ["O", 0.4543, 0.0766, 0.8229], ["Sc", 0.4606, 0.7319, 0.6353], ["O", 0.9623, 0.0322, 0.7896], ["O", 0.5695, 0.2213, 0.9458], ["Sc", 0.3808, 0.3952, 0.8424], ["Sc", 0.9147, 0.609, 0.5395], ["O", 0.5438, 0.4793, 0.5872], ["O", 0.9569, 0.7213, 0.9282], ["O", 0.137, 0.3115, 0.8015], ["Sc", 0.6639, 0.6086, 0.6915], ["Sc", 0.0654, 0.0121, 0.6455], ["O", 0.3702, 0.8441, 0.9672], ["Sc", 0.5533, 0.7976, 0.8241], ["Sc", 0.6583, 0.7119, 0.5137], ["O", 0.5657, 0.1656, 0.6807], ["Sc", 0.1968, 0.6069, 0.9272], ["Sc", 0.4391, 0.5347, 0.5458], ["Sc", 0.9618, 0.6129, 0.6941], ["O", 0.3854, 0.3801, 0.5646], ["O", 0.3852, 0.6573, 0.5851], ["O", 0.0838, 0.5652, 0.894], ["O", 0.77, 0.4104, 0.5832], ["Sc", 0.9338, 0.5786, 0.9115], ["O", 0.9874, 0.2238, 0.7061], ["O", 0.7785, 0.8019, 0.495], ["Sc", 0.7895, 0.3915, 0.9223], ["O", 0.2994, 0.5076, 0.8828], ["Sc", 0.1827, 0.1403, 0.5505], ["O", 0.5306, 0.3208, 0.8318], ["O", 0.9586, 0.7525, 0.6638], ["O", 0.4727, 0.5153, 0.8398], ["Sc", 0.4288, 0.2002, 0.7046], ["O", 0.0558, 0.5892, 0.5118], ["O", 0.5198, 0.7299, 0.9265], ["Sc", 0.8447, 0.8669, 0.5376], ["Sc", 0.2441, 0.8331, 0.9301], ["Sc", 0.8503, 0.1822, 0.671], ["O", 0.6207, 0.1269, 0.7826], ["Sc", 0.2246, 0.4401, 0.6814], ["O", 0.9631, 0.6035, 0.5914], ["Sc", 0.1488, 0.2227, 0.7037], ["Sc", 0.8837, 0.9248, 0.8115], ["Sc", 0.3408, 0.0234, 0.854], ["O", 0.7694, 0.0027, 0.5584], ["O", 0.4635, 0.082, 0.5265], ["O", 0.1564, 0.7306, 0.9582], ["O", 0.9099, 0.9, 0.9721], ["Sc", 0.992, 0.7879, 0.8744], ["O", 0.0553, 0.1266, 0.5793], ["Sc", 0.4593, 0.7763, 0.5515], ["Sc", 0.6111, 0.0359, 0.8315], ["Sc", 0.7956, 0.4181, 0.64], ["O", 0.2727, 0.4767, 0.8087], ["O", 0.1401, 0.1472, 0.6522], ["O", 0.9599, 0.7678, 0.5479], ["Sc", 0.2946, 0.1656, 0.633], ["O", 0.5921, 0.8716, 0.5343], ["Sc", 0.7559, 0.6454, 0.8366], ["O", 0.203, 0.9651, 0.5516], ["Sc", 0.7109, 0.6737, 0.5995], ["O", 0.2025, 0.2678, 0.5908], ["O", 0.8953, 0.466, 0.5124], ["O", 0.6208, 0.9691, 0.7137], ["O", 0.8662, 0.6211, 0.7876], ["O", 0.6906, 0.7451, 0.804], ["O", 0.8979, 0.3874, 0.7887], ["O", 0.6481, 0.7371, 0.723], ["O", 0.5101, 0.6301, 0.6728], ["Sc", 0.371, 0.429, 0.9308], ["Sc", 0.6125, 0.4595, 0.845], ["Sc", 0.1812, 0.6239, 0.5397], ["Sc", 0.6581, 0.9151, 0.5852], ["O", 0.1865, 0.7683, 0.5176], ["Sc", 0.3403, 0.9113, 0.6762], ["O", 0.1329, 0.1275, 0.4937], ["O", 0.7645, 0.0391, 0.9481], ["Sc", 0.0498, 0.4885, 0.6157], ["O", 0.9315, 0.4972, 0.6556], ["Sc", 0.5911, 0.208, 0.6266], ["O", 0.2099, 0.9489, 0.6468], ["Sc", 0.9696, 0.8391, 0.7124], ["O", 0.6125, 0.0459, 0.6162], ["Sc", 0.4198, 0.2159, 0.5563], ["O", 0.8122, 0.616, 0.7155], ["Sc", 0.275, 0.7939, 0.845], ["O", 0.3913, 0.3665, 0.9834], ["O", 0.7943, 0.3854, 0.7056], ["O", 0.973, 0.4875, 0.7304], ["Sc", 0.5517, 0.268, 0.8881], ["O", 0.4024, 0.1176, 0.7496], ["O", 0.6667, 0.1112, 0.4913], ["O", 0.4058, 0.3202, 0.893], ["O", 0.6565, 0.3795, 0.892], ["O", 0.7737, 0.5355, 0.9414], ["O", 0.343, 0.9033, 0.8881], ["O", 0.152, 0.7234, 0.5938], ["Sc", 0.0418, 0.4025, 0.7745], ["O", 0.8251, 0.1052, 0.7212], ["O", 0.3935, 0.8687, 0.5066], ["O", 0.7252, 0.5718, 0.6408], ["Sc", 0.8233, 0.4826, 0.7509], ["Sc", 0.6358, 0.3962, 0.5519], ["O", 0.7395, 0.4982, 0.8168], ["Sc", 0.6332, 0.3347, 0.7034], ["O", 0.8545, 0.8579, 0.7485], ["O", 0.5431, 0.4547, 0.5114], ["O", 0.1839, 0.5166, 0.5858], ["Sc", 0.1318, 0.02, 0.8979], ["O", 0.025, 0.7109, 0.7357], ["Sc", 0.9734, 0.374, 0.6893], ["O", 0.5312, 0.98, 0.944], ["O", 0.5292, 0.8904, 0.7808], ["Sc", 0.9819, 0.0874, 0.74], ["O", 0.6397, 0.6124, 0.871], ["Sc", 0.614, 0.6021, 0.9281], ["O", 0.0434, 0.9018, 0.5997], ["O", 0.0458, 0.5212, 0.8114], ["O", 0.9673, 0.9674, 0.5229], ["O", 0.1429, 0.5648, 0.6607], ["O", 0.8939, 0.9033, 0.8733], ["Sc", 0.4827, 0.874, 0.912], ["O", 0.7396, 0.9779, 0.8054], ["O", 0.6102, 0.4877, 0.7192], ["O", 0.1295, 0.8653, 0.8849], ["O", 0.9166, 0.0813, 0.6346], ["O", 0.0242, 0.9773, 0.6997], ["Sc", 0.4618, 0.4956, 0.6963], ["O", 0.7768, 0.8154, 0.5893], ["O", 0.7511, 0.6317, 0.5477], ["O", 0.3827, 0.8887, 0.7281], ["O", 0.5662, 0.9044, 0.8629], ["O", 0.3441, 0.4937, 0.6472], ["O", 0.3031, 0.927, 0.8132], ["O", 0.6201, 0.6332, 0.9841], ["Sc", 0.4422, 0.4012, 0.6181], ["O", 0.2865, 0.7056, 0.8967], ["O", 0.5928, 0.2458, 0.5675], ["Sc", 0.4201, 0.6171, 0.8787], ["Sc", 0.546, 0.017, 0.6669], ["O", 0.5227, 0.3766, 0.6657], ["O", 0.6589, 0.6429, 0.4643], ["O", 0.3203, 0.1096, 0.5781], ["O", 0.1468, 0.3714, 0.7285], ["O", 0.2116, 0.9835, 0.9448], ["O", 0.894, 0.6373, 0.8628], ["Sc", 0.8977, 0.4851, 0.8322], ["O", 0.4832, 0.5275, 0.9224], ["O", 0.2943, 0.2617, 0.6824], ["O", 0.7368, 0.3033, 0.5161], ["Sc", 0.2327, 0.8548, 0.6049], ["O", 0.6193, 0.1288, 0.8773], ["Sc", 0.0829, 0.8716, 0.5415], ["O", 0.3905, 0.0617, 0.666], ["Sc", 0.2525, 0.6198, 0.625], ["Sc", 0.9972, 0.7507, 0.608], ["Sc", 0.0565, 0.2552, 0.6142], ["O", 0.3813, 0.8787, 0.5865], ["O", 0.1675, 0.6916, 0.824], ["Sc", 0.1992, 0.1815, 0.8025], ["O", 0.7125, 0.2761, 0.6507], ["O", 0.4196, 0.7344, 0.8393], ["Sc", 0.9159, 0.0673, 0.5772], ["O", 0.4352, 0.2396, 0.6157], ["O", 0.5102, 0.661, 0.5207], ["Sc", 0.8744, 0.35, 0.55], ["O", 0.579, 0.7595, 0.597], ["O", 0.2803, 0.2535, 0.5211], ["Sc", 0.7106, 0.1595, 0.5425], ["O", 0.2481, 0.4963, 0.9582], ["O", 0.0115, 0.3719, 0.5782], ["O", 0.3335, 0.4637, 0.7237], ["O", 0.2094, 0.1006, 0.8542], ["O", 0.3087, 0.7634, 0.647], ["O", 0.892, 0.4367, 0.8856]]}, "structure_after_r2scan": {"lattice_angstrom": [[13.113, 0.0, 0.0], [0.0, 13.113, 0.0], [0.0, 0.0, 35.261]], "sites_fractional": [["In", 0.0121, 0.0318, 0.4723], ["In", 0.2329, 0.2149, 0.4643], ["In", 0.9973, 0.4865, 0.4707], ["In", 0.2761, 0.7891, 0.4749], ["In", 0.5419, 0.9743, 0.4928], ["In", 0.7078, 0.2307, 0.4613], ["In", 0.5335, 0.5249, 0.4616], ["In", 0.7489, 0.7413, 0.4397], ["Sb", 0.128, 0.3715, 0.4232], ["Sb", 0.3866, 0.1057, 0.4257], ["Sb", 0.1285, 0.8873, 0.4256], ["Sb", 0.3706, 0.6331, 0.4261], ["Sb", 0.6144, 0.3724, 0.4134], ["Sb", 0.8717, 0.1301, 0.4227], ["Sb", 0.6107, 0.8905, 0.4189], ["Sb", 0.8966, 0.6117, 0.4138], ["In", 0.9997, 0.2513, 0.3737], ["In", 0.2545, 0.0054, 0.374], ["In", 0.0118, 0.7589, 0.3731], ["In", 0.2522, 0.5044, 0.3751], ["In", 0.485, 0.2378, 0.3724], ["In", 0.7515, 0.0037, 0.3733], ["In", 0.4933, 0.7485, 0.374], ["In", 0.7511, 0.4969, 0.3712], ["Sb", 0.125, 0.125, 0.3254], ["Sb", 0.375, 0.375, 0.3254], ["Sb", 0.125, 0.625, 0.3254], ["Sb", 0.375, 0.875, 0.3254], ["Sb", 0.625, 0.125, 0.3254], ["Sb", 0.875, 0.375, 0.3254], ["Sb", 0.625, 0.625, 0.3254], ["Sb", 0.875, 0.875, 0.3254], ["In", 0.0, 0.0, 0.2789], ["In", 0.25, 0.25, 0.2789], ["In", 0.0, 0.5, 0.2789], ["In", 0.25, 0.75, 0.2789], ["In", 0.5, 0.0, 0.2789], ["In", 0.75, 0.25, 0.2789], ["In", 0.5, 0.5, 0.2789], ["In", 0.75, 0.75, 0.2789], ["Sb", 0.125, 0.375, 0.2324], ["Sb", 0.375, 0.125, 0.2324], ["Sb", 0.125, 0.875, 0.2324], ["Sb", 0.375, 0.625, 0.2324], ["Sb", 0.625, 0.375, 0.2324], ["Sb", 0.875, 0.125, 0.2324], ["Sb", 0.625, 0.875, 0.2324], ["Sb", 0.875, 0.625, 0.2324], ["In", 0.0, 0.25, 0.1859], ["In", 0.25, 0.0, 0.1859], ["In", 0.0, 0.75, 0.1859], ["In", 0.25, 0.5, 0.1859], ["In", 0.5, 0.25, 0.1859], ["In", 0.75, 0.0, 0.1859], ["In", 0.5, 0.75, 0.1859], ["In", 0.75, 0.5, 0.1859], ["Sb", 0.125, 0.125, 0.1395], ["Sb", 0.375, 0.375, 0.1395], ["Sb", 0.125, 0.625, 0.1395], ["Sb", 0.375, 0.875, 0.1395], ["Sb", 0.625, 0.125, 0.1395], ["Sb", 0.875, 0.375, 0.1395], ["Sb", 0.625, 0.625, 0.1395], ["Sb", 0.875, 0.875, 0.1395], ["In", 0.012, 0.9922, 0.0921], ["In", 0.2528, 0.2393, 0.091], ["In", 0.9984, 0.5026, 0.0912], ["In", 0.2459, 0.7513, 0.0915], ["In", 0.5061, 0.9956, 0.0906], ["In", 0.7484, 0.2508, 0.0926], ["In", 0.5057, 0.4973, 0.0919], ["In", 0.7515, 0.7487, 0.0901], ["Sb", 0.1102, 0.3577, 0.046], ["Sb", 0.3831, 0.1185, 0.0411], ["Sb", 0.1256, 0.8693, 0.0414], ["Sb", 0.3782, 0.6255, 0.0476], ["Sb", 0.6342, 0.3792, 0.0431], ["Sb", 0.871, 0.1131, 0.0491], ["Sb", 0.6176, 0.8615, 0.0406], ["Sb", 0.8928, 0.6411, 0.0405], ["In", 0.9434, 0.2685, 0.0024], ["In", 0.2851, 0.9649, 0.9967], ["In", 0.9975, 0.7691, 0.981], ["In", 0.2767, 0.4607, 0.0145], ["In", 0.4955, 0.2645, 0.998], ["In", 0.777, 0.9645, 0.0024], ["In", 0.4853, 0.7385, 0.9901], ["In", 0.7336, 0.5422, 0.0022], ["Sc", 0.6141, 0.0795, 0.9328], ["O", 0.4982, 0.2843, 0.7384], ["O", 0.8434, 0.1839, 0.5591], ["O", 0.9916, 0.0622, 0.9181], ["O", 0.9004, 0.286, 0.6422], ["Sc", 0.2516, 0.3703, 0.7685], ["O", 0.4808, 0.85, 0.6678], ["Sc", 0.7008, 0.0297, 0.7538], ["O", 0.9572, 0.7878, 0.8175], ["Sc", 0.2366, 0.3766, 0.5546], ["O", 0.0913, 0.345, 0.6556], ["O", 0.1279, 0.1258, 0.7515], ["Sc", 0.4748, 0.2039, 0.7882], ["Sc", 0.0009, 0.664, 0.7919], ["O", 0.3186, 0.2616, 0.8007], ["O", 0.8472, 0.3335, 0.9668], ["Sc", 0.7615, 0.7183, 0.7567], ["O", 0.2834, 0.5141, 0.5256], ["Sc", 0.1556, 0.5398, 0.8449], ["Sc", 0.3886, 0.9686, 0.775], ["Sc", 0.8783, 0.9734, 0.9236], ["Sc", 0.529, 0.8317, 0.7269], ["Sc", 0.3381, 0.9701, 0.5453], ["O", 0.4394, 0.0684, 0.8235], ["Sc", 0.453, 0.7119, 0.6387], ["O", 0.9463, 0.0225, 0.7901], ["O", 0.5559, 0.2166, 0.9467], ["Sc", 0.3611, 0.3837, 0.8434], ["Sc", 0.9059, 0.6, 0.5399], ["O", 0.5375, 0.4657, 0.5882], ["O", 0.9433, 0.7176, 0.9279], ["O", 0.1156, 0.2968, 0.8032], ["Sc", 0.6503, 0.5925, 0.6925], ["Sc", 0.0583, 0.9948, 0.6463], ["O", 0.3593, 0.8392, 0.9686], ["Sc", 0.5399, 0.7893, 0.8259], ["Sc", 0.6484, 0.7005, 0.5152], ["O", 0.5558, 0.1528, 0.6826], ["Sc", 0.1819, 0.6013, 0.9274], ["Sc", 0.4327, 0.5234, 0.5479], ["Sc", 0.9454, 0.5982, 0.6945], ["O", 0.3795, 0.3655, 0.566], ["O", 0.3802, 0.6421, 0.5889], ["O", 0.0667, 0.5576, 0.8953], ["O", 0.7616, 0.3972, 0.5834], ["Sc", 0.9165, 0.5733, 0.9118], ["O", 0.9751, 0.2061, 0.7055], ["O", 0.7701, 0.7897, 0.4967], ["Sc", 0.7727, 0.387, 0.9226], ["O", 0.2805, 0.5014, 0.8841], ["Sc", 0.1698, 0.1331, 0.5478], ["O", 0.5118, 0.3118, 0.8329], ["O", 0.948, 0.7374, 0.6632], ["O", 0.451, 0.5049, 0.8398], ["Sc", 0.4151, 0.1863, 0.7045], ["O", 0.05, 0.5826, 0.5133], ["O", 0.515, 0.7312, 0.9297], ["Sc", 0.8359, 0.8564, 0.5387], ["Sc", 0.232, 0.8275, 0.9311], ["Sc", 0.8407, 0.1647, 0.6701], ["O", 0.6051, 0.1192, 0.7828], ["Sc", 0.2158, 0.4171, 0.6825], ["O", 0.9553, 0.5895, 0.5916], ["Sc", 0.1351, 0.2061, 0.704], ["Sc", 0.8679, 0.9157, 0.8126], ["Sc", 0.3266, 0.0149, 0.8548], ["O", 0.7588, 0.9921, 0.5592], ["O", 0.4533, 0.0679, 0.5289], ["O", 0.143, 0.7253, 0.959], ["O", 0.8988, 0.8952, 0.9735], ["Sc", 0.9811, 0.7813, 0.8745], ["O", 0.0461, 0.1138, 0.5789], ["Sc", 0.4512, 0.7671, 0.5547], ["Sc", 0.5956, 0.0282, 0.8321], ["Sc", 0.7856, 0.4022, 0.64], ["O", 0.2505, 0.4625, 0.8103], ["O", 0.1308, 0.1293, 0.6523], ["O", 0.9538, 0.7587, 0.5493], ["Sc", 0.2821, 0.1538, 0.6323], ["O", 0.5837, 0.859, 0.5369], ["Sc", 0.7376, 0.6371, 0.8379], ["O", 0.1873, 0.9755, 0.5355], ["Sc", 0.703, 0.6623, 0.6009], ["O", 0.1937, 0.2559, 0.5918], ["O", 0.8898, 0.4572, 0.5129], ["O", 0.6084, 0.956, 0.7156], ["O", 0.8472, 0.6081, 0.789], ["O", 0.6779, 0.7398, 0.8053], ["O", 0.8786, 0.3763, 0.7892], ["O", 0.6323, 0.721, 0.7248], ["O", 0.4972, 0.6072, 0.6758], ["Sc", 0.3547, 0.4257, 0.9317], ["Sc", 0.592, 0.4521, 0.8464], ["Sc", 0.1744, 0.6108, 0.5432], ["Sc", 0.6508, 0.9034, 0.587], ["O", 0.1886, 0.7597, 0.5239], ["Sc", 0.3307, 0.8965, 0.6786], ["O", 0.1085, 0.1439, 0.4925], ["O", 0.7527, 0.0342, 0.9489], ["Sc", 0.041, 0.4729, 0.6165], ["O", 0.9209, 0.4815, 0.6558], ["Sc", 0.5817, 0.1911, 0.6271], ["O", 0.1986, 0.9265, 0.6511], ["Sc", 0.9528, 0.8247, 0.7119], ["O", 0.6027, 0.0314, 0.6186], ["Sc", 0.4097, 0.201, 0.5575], ["O", 0.7986, 0.6021, 0.7161], ["Sc", 0.2588, 0.7869, 0.846], ["O", 0.382, 0.367, 0.9847], ["O", 0.7863, 0.3664, 0.7052], ["O", 0.9573, 0.4729, 0.7308], ["Sc", 0.5348, 0.2609, 0.8891], ["O", 0.3886, 0.1073, 0.7503], ["O", 0.6533, 0.0993, 0.4915], ["O", 0.3895, 0.3145, 0.8947], ["O", 0.6372, 0.3755, 0.8939], ["O", 0.7592, 0.5325, 0.9412], ["O", 0.33, 0.8965, 0.8892], ["O", 0.1449, 0.6948, 0.5983], ["Sc", 0.0233, 0.39, 0.7758], ["O", 0.8116, 0.0919, 0.721], ["O", 0.3924, 0.8608, 0.5066], ["O", 0.7148, 0.5598, 0.6419], ["Sc", 0.806, 0.4666, 0.7493], ["Sc", 0.6275, 0.3835, 0.5521], ["O", 0.7205, 0.4892, 0.8202], ["Sc", 0.6251, 0.3112, 0.7034], ["O", 0.8381, 0.846, 0.748], ["O", 0.5354, 0.4466, 0.5123], ["O", 0.1771, 0.4974, 0.5875], ["Sc", 0.1185, 0.0145, 0.8999], ["O", 0.005, 0.6968, 0.7365], ["Sc", 0.9615, 0.3579, 0.6899], ["O", 0.5181, 0.9776, 0.9455], ["O", 0.5167, 0.8832, 0.7831], ["Sc", 0.9677, 0.0725, 0.74], ["O", 0.6151, 0.6093, 0.8709], ["Sc", 0.598, 0.5986, 0.9289], ["O", 0.059, 0.8816, 0.5988], ["O", 0.0267, 0.5103, 0.8124], ["O", 0.9563, 0.9596, 0.5245], ["O", 0.136, 0.5426, 0.6622], ["O", 0.884, 0.8981, 0.8738], ["Sc", 0.4704, 0.8706, 0.9136], ["O", 0.7248, 0.9708, 0.8064], ["O", 0.6076, 0.4677, 0.7208], ["O", 0.1171, 0.8601, 0.8864], ["O", 0.9091, 0.0635, 0.6339], ["O", 0.0098, 0.9622, 0.7], ["Sc", 0.4544, 0.4699, 0.6999], ["O", 0.7692, 0.8042, 0.5905], ["O", 0.7429, 0.6208, 0.5492], ["O", 0.3712, 0.8751, 0.7307], ["O", 0.5516, 0.8979, 0.8641], ["O", 0.3369, 0.4715, 0.6493], ["O", 0.2871, 0.9194, 0.8142], ["O", 0.6074, 0.6252, 0.9856], ["Sc", 0.4368, 0.386, 0.6192], ["O", 0.273, 0.7006, 0.8977], ["O", 0.5833, 0.2327, 0.5686], ["Sc", 0.4023, 0.6087, 0.8778], ["Sc", 0.5343, 0.0032, 0.6689], ["O", 0.5191, 0.3594, 0.6658], ["O", 0.6491, 0.6338, 0.4655], ["O", 0.3049, 0.0952, 0.5785], ["O", 0.1304, 0.3549, 0.7295], ["O", 0.2006, 0.9785, 0.9461], ["O", 0.876, 0.6303, 0.8634], ["Sc", 0.877, 0.4758, 0.8324], ["O", 0.4645, 0.5276, 0.9231], ["O", 0.2805, 0.2491, 0.6826], ["O", 0.726, 0.2918, 0.5161], ["Sc", 0.2217, 0.8262, 0.6103], ["O", 0.6027, 0.1222, 0.8782], ["Sc", 0.0781, 0.8668, 0.5409], ["O", 0.3795, 0.0474, 0.6677], ["Sc", 0.2467, 0.596, 0.628], ["Sc", 0.9927, 0.7339, 0.6077], ["Sc", 0.0463, 0.2407, 0.6144], ["O", 0.3561, 0.8645, 0.5854], ["O", 0.1483, 0.6832, 0.8268], ["Sc", 0.1809, 0.1684, 0.8038], ["O", 0.7045, 0.2566, 0.6511], ["O", 0.4035, 0.7279, 0.8396], ["Sc", 0.9052, 0.059, 0.5761], ["O", 0.425, 0.223, 0.617], ["O", 0.5011, 0.6522, 0.5238], ["Sc", 0.866, 0.3387, 0.5495], ["O", 0.5698, 0.749, 0.6001], ["O", 0.2743, 0.2425, 0.5213], ["Sc", 0.6991, 0.1478, 0.5422], ["O", 0.2349, 0.4943, 0.96], ["O", 0.0008, 0.3579, 0.5791], ["O", 0.3217, 0.4437, 0.7256], ["O", 0.1954, 0.0918, 0.8559], ["O", 0.3014, 0.7434, 0.6503], ["O", 0.8755, 0.4308, 0.8865]]}, "definitions": "The barrier for holes is the channel's valence edge less the insulator's, and that for electrons is the insulator's conduction edge less the channel's. By our own rule, the glass's valence edge passes over one filled level for every 20 anions, which in oxides usually puts it 0.2 to 0.7 eV under the highest, and with nitrogen can put it further. Its conduction edge passes over up to as many empty levels that are spread over fewer than ten atoms.", "notes_on_the_results": {"caveats": ["The channel has next to no gap in this calculation, and any that the real one has would lower the barrier for electrons."]}, "run_times": ["r²SCAN and HSE06 on the channel's crystal in our DFT code (8 atoms): 59 s on 16 vCPUs (AMD EPYC).", "melt, quench and vibrations of the glass with PET-MAD, 6 runs (105 atoms): 959 to 2,937 s each on 4 vCPUs (AMD EPYC, Intel Xeon).", "r²SCAN relaxation of the glass in our DFT code, 6 runs (105 atoms): 75 to 466 s each on 16 vCPUs (AMD EPYC, Intel Xeon).", "levels of the glass in our DFT code, once with HSE06 and twice with dielectric-dependent PBE0, 6 runs (105 atoms): 253 to 497 s each on 16 vCPUs (AMD EPYC).", "melt and quench of the insulator on the channel with PET-MAD, 10 runs (285 atoms): 761 to 2,322 s each on 16 vCPUs (AMD EPYC, Intel Xeon).", "r²SCAN relaxation of the stack in our DFT code, 10 runs (285 atoms): 417 to 1,262 s each on 16 vCPUs (AMD EPYC, Intel Xeon)."]}